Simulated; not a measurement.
{"formula": "NaBeInF4", "space_group": "P2_1/m", "property": "band gap", "method": {"name": "HSE06, without phonons or spin–orbit coupling, but for the values that name the coupling", "program": "dft", "known_error": "In our tests on 31 oxides and halides of Zn, Cd, Ga, In, Ge, Sn or Sb, HSE06's gap was nearly always narrower than the measured one, by 0.55 eV on average."}, "notes": ["HSE06's band edges were sought on its k-mesh, at points where the ground state's bands lie at or near their edges, and where its own levels pointed to a narrower gap. So a place that symmetry doesn't fix is usually taken from those bands, and is only rough.", "Coordinates of k are in the reciprocal axes of the conventional cell."], "structure": {"cell": {"a": 5.068, "b": 5.25, "c": 7.618, "beta": 100.21}, "sites": [["Na", "2e", 0.2102, 0.25, 0.474], ["Be", "2e", 0.6812, 0.25, 0.3275], ["In", "2e", 0.8596, 0.25, 0.8557], ["F", "2e", 0.3959, 0.25, 0.2267], ["F", "2e", 0.6646, 0.25, 0.5362], ["F", "4f", 0.1473, 0.513, 0.6975]], "relaxed_in": "r²SCAN+rVV10", "starting_structure": "a calculated one from the Alexandria database"}, "values": {"band_gap_eV": 3.88, "gap_type": "indirect", "valence_top_at": "Γ", "conduction_bottom_at": "near k = (0.5, 0.31, −0.01)", "least_direct_gap_eV": 4.25, "least_direct_gap_at": "near k = (0.49, 0.23, −0.11)", "band_gap_with_spin_orbit_eV": 3.86}, "ground_state": {"method": "r²SCAN+rVV10", "program": "dft", "energy_above_hull_meV_per_atom": 45, "band_gap_eV": 3.35, "magnetic_order": "none"}, "notes_on_the_results": {"notes": ["The gap with spin–orbit coupling is HSE06's, less the 0.02 eV that the coupling takes from the gap in r²SCAN on this structure."]}, "run_times": {"this_property": ["HSE06 single point with band energies (14 atoms, 24 k-points, bands at 7 k-points): 16 s on 16 vCPUs (Intel Xeon).", "r²SCAN single point, 2 runs (14 atoms): 9 s (48 k-points) and 30 s (200 k-points) on 4 vCPUs (Intel Xeon).", "r²SCAN single point with band energies (14 atoms, 48 k-points, bands at 121 k-points): 7 s on 16 vCPUs (AMD EPYC).", "r²SCAN single point with band energies, 2 runs (14 atoms, 48 k-points): 12 s (bands at 34 k-points) and 17 s (bands at 40 k-points) on 4 vCPUs (Intel Xeon).", "r²SCAN+SOC single point with band energies (14 atoms, 48 k-points, with a search for the band edges over many further k-points): 25 s on 16 vCPUs (Intel Xeon).", "Together these used 17 vCPU-minutes.", "Of these, the runs added for a study of the band edges with spin–orbit coupling (methods run: r²SCAN, r²SCAN+SOC) used 13 vCPU-minutes.", "A calculation may also rest on runs that weren't added for it."]}}